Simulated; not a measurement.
{"material": "amorphous SiO₂/largely crystalline HfO₂ with an oxide layer of 50% Ba and 50% Mg, at 10.9×10¹⁴ cations/cm²", "family": "thinner and thicker dipole layers between amorphous silica and largely crystalline hafnia", "design": {"dopant": "Ba", "codopant": "Mg", "share": 50, "cations": 12}, "added_cations_1e14_per_cm2": {"Ba": 5.44, "Mg": 5.44}, "method": "Learned potentials made this structure. NEP89 quenched the two films, and PET-MAD relaxed them, and then, with every mass set to 25 u, melted the middle of the stack at 5000 K, held it at 3200 K for 4.5 ps, cooled it to 1400 K in 9 ps and then to 100 K, and relaxed it. r²SCAN at 500 eV (PAW, Γ point, dipole correction) then relaxed it for up to 12 steps, towards 0.12 eV/Å. Atoms tagged 0 stayed where the potentials put them, and those tagged 2 moved as one body. The undoped stacks' and crystalline oxides' values were calculated beforehand in the DFT code, with the same PAW files. A threshold shift is the vacuum step of a blank, which is the same stack with a layer of HfO₂, less this stack's. The blank's layer has as many cations as this one. What HSE06 adds to the blank is taken from a blank with eight. No cell was tested for whether bonds still join the silica to the hafnia.", "check_against_measurements": "At this dose the method failed its check. With La, Al and Y, mean shifts from the blank were 0.37 V off, where predicting no shift gives 0.29, though the three came out in the measured order. From the stack with no layer, which wasn't the check's zero, they were 0.20 V off. The measured values were interpolated or scaled from other doses, and the other elements and quantities are unchecked at this one. No measured shift was compared for Ba. Measured with Mg alone, in other stacks: −0.2 V (Ritzenthaler et al., ICICDT 2015) and −0.5 V (Sato et al., VLSI Symposium 2008), both at unknown doses.", "limits": "There is no silicon channel, gate metal or fixed charge, and the layer was put at the interface by hand. The potentials have no explicit long-range electrostatics. PET-MAD's energies favour large dipoles more than r²SCAN's do, so it probably exaggerates differences between layers. The slab's free faces can set its gap. The melt's height is fixed by an assumed volume for each oxide, which the added thickness mostly repeats.", "note": "This is one small glass. Its step scatters from glass to glass by 0.6 to 1.2 V, depending on the layer, so only the mean of many is a prediction. A state's shares are as the DFT code divides it among the atoms, and another division would give other shares.", "zero_of_the_shifts": "The blank only adds HfO₂ to HfO₂, which should shift nothing, yet its vacuum step lies 0.41 ± 0.05 V from that of the stack with no layer, for an unknown cause. So the zero of these shifts is unsure by about that much, and those from the blank were mostly more negative than the measured ones.", "threshold_shift_of_all_cells_V": {"mean": -1.386, "standard_error": 0.094, "cells": 127, "mean_from_the_stack_with_no_layer": -0.976}, "r2SCAN": {"vacuum_step_hafnia_less_silica_eV": 0.637, "slab_gap_eV": 3.321, "highest_filled_state_shares": {"Si": 0.0, "O": 0.95, "Hf": 0.01, "Mg": 0.02, "Ba": 0.01}, "lowest_empty_state_shares": {"Si": 0.23, "O": 0.7, "Hf": 0.0, "Mg": 0.01, "Ba": 0.06}, "threshold_shift_V": -1.342, "largest_force_left_eV_per_angstrom": 0.205, "dopants": {"Ba": {"effective_coordination_number": 5.49, "oxygen_bond_angstrom": 2.657, "share_of_its_oxygens_on_Si": 0.54, "share_of_its_oxygens_on_Hf": 0.43}, "Mg": {"effective_coordination_number": 4.08, "oxygen_bond_angstrom": 2.001, "share_of_its_oxygens_on_Si": 0.52, "share_of_its_oxygens_on_Hf": 0.43}}, "Si_O_Si_bridges": 42, "oxygens_on_one_Si": 12, "O_O_bonds": 0}, "structure_from_the_learned_potentials": {"cell_angstrom": [10.5, 10.5, 30.0], "elements": "Si Si O O Si O Si O O O O O Si O O O Si O O O O Si O O Si O O O O O Si O O O O O O Si O O Si O O O Si O O O O O O Si O Si O O O Si O Si Si O Si Si Si Si Si O Si O Si O O O O Hf O Hf O O Hf O O Hf Hf Hf O Hf Hf O Hf O O O O O O O O Hf Hf O O O Hf Hf O Hf O O O O O Hf O O Hf Hf O O O Hf O O O O O Hf O O O Hf Hf O O O O Hf Hf Hf O O O O Mg Ba O O Mg Mg O Ba O O O O Ba Mg Mg O Ba O Ba O Mg Ba O O", "tags": "111011001010100101001111001110011000111011100111001000000111101000000110222122221111121121111222212122212212221121122211112111211122212211212121111111111111111111111111", "positions_angstrom": [[10.373, 6.422, 13.47], [1.07, 4.854, 11.248], [9.474, 7.64, 10.199], [8.092, 8.083, 7.95], [0.207, 2.912, 9.262], [1.698, 9.779, 14.874], [3.524, 4.917, 7.975], [3.116, 3.634, 7.031], [2.419, 8.884, 11.942], [4.098, 6.416, 5.484], [4.202, 5.19, 12.099], [0.769, 2.7, 6.054], [2.586, 0.496, 14.422], [2.774, 8.664, 6.453], [2.64, 6.227, 7.616], [7.758, 1.436, 9.783], [5.498, 5.743, 6.116], [0.353, 4.425, 9.843], [1.29, 6.825, 5.528], [4.812, 10.078, 6.048], [3.943, 0.0, 13.568], [4.825, 5.038, 10.589], [0.031, 5.102, 12.5], [5.648, 4.327, 14.102], [6.309, 0.128, 6.242], [5.06, 5.32, 7.622], [9.964, 7.878, 12.683], [4.652, 9.908, 10.995], [3.599, 4.661, 9.565], [6.863, 2.955, 7.685], [2.055, 2.389, 7.01], [5.104, 1.658, 9.427], [4.49, 7.99, 13.062], [10.346, 6.828, 7.869], [1.585, 2.335, 8.569], [8.13, 5.674, 8.963], [2.865, 1.189, 10.717], [8.894, 1.066, 10.914], [6.157, 4.063, 10.328], [6.619, 6.899, 6.06], [2.667, 2.167, 12.026], [10.214, 1.899, 10.394], [1.846, 6.237, 11.097], [3.594, 10.123, 8.483], [2.75, 7.057, 6.222], [7.911, 5.546, 11.687], [5.743, 6.378, 10.283], [9.502, 10.01, 10.931], [6.418, 1.572, 5.482], [9.166, 7.465, 5.628], [1.84, 1.487, 13.266], [3.431, 10.082, 6.876], [10.021, 4.987, 6.117], [7.791, 7.989, 6.342], [2.642, 0.963, 6.512], [6.151, 4.342, 5.508], [6.517, 0.387, 7.827], [3.898, 9.333, 12.391], [2.878, 1.561, 15.615], [4.102, 0.484, 9.902], [4.24, 4.091, 13.427], [9.66, 3.036, 8.038], [7.159, 5.43, 10.308], [9.029, 7.041, 8.789], [10.364, 6.546, 6.258], [6.956, 3.012, 6.052], [6.589, 1.735, 8.712], [8.534, 3.008, 5.655], [9.867, 3.431, 6.463], [8.388, 1.437, 12.36], [8.976, 8.555, 11.515], [7.341, 9.453, 5.789], [6.295, 7.393, 24.511], [8.687, 9.142, 22.504], [3.488, 0.392, 24.459], [5.881, 3.988, 19.26], [5.966, 2.143, 22.7], [10.104, 0.389, 22.99], [6.294, 0.393, 24.512], [3.438, 9.143, 22.502], [0.603, 7.572, 19.076], [9.76, 9.402, 18.836], [1.643, 3.884, 17.021], [3.319, 2.093, 20.392], [0.752, 3.911, 18.93], [7.439, 9.142, 24.089], [4.497, 8.755, 18.756], [8.439, 2.177, 20.348], [4.853, 7.392, 22.985], [7.305, 7.417, 20.719], [3.297, 9.163, 20.348], [1.778, 9.242, 18.817], [2.126, 3.902, 20.433], [5.966, 5.642, 22.699], [3.437, 2.144, 22.502], [1.046, 0.389, 24.515], [3.437, 5.646, 22.503], [9.643, 5.152, 18.63], [8.736, 3.893, 24.464], [8.51, 5.553, 20.337], [2.191, 5.64, 24.09], [6.295, 3.894, 24.513], [0.716, 9.141, 22.702], [4.434, 2.585, 18.611], [7.44, 5.642, 24.09], [2.19, 2.14, 24.09], [1.698, 5.833, 18.825], [7.44, 2.141, 24.09], [1.045, 3.89, 24.518], [3.486, 3.892, 24.458], [4.547, 0.435, 20.756], [4.622, 3.864, 20.871], [8.687, 2.143, 22.505], [5.882, 7.333, 19.267], [8.821, 9.073, 15.26], [3.487, 7.393, 24.461], [10.103, 7.39, 22.99], [4.854, 3.893, 22.986], [1.285, 6.921, 14.104], [9.879, 3.853, 20.805], [7.991, 4.267, 16.335], [3.144, 5.72, 20.381], [0.715, 5.64, 22.703], [7.399, 0.394, 20.284], [2.109, 7.477, 20.621], [9.838, 7.327, 20.652], [0.714, 2.141, 22.705], [8.658, 2.545, 16.879], [7.298, 3.91, 20.766], [2.063, 0.385, 20.764], [1.047, 7.39, 24.514], [2.192, 9.139, 24.089], [10.103, 3.89, 22.991], [9.847, 2.104, 18.703], [8.736, 7.393, 24.464], [8.736, 0.391, 24.462], [2.92, 4.363, 14.339], [8.352, 9.166, 20.336], [4.854, 0.394, 22.987], [0.659, 0.407, 19.352], [5.965, 9.143, 22.699], [9.855, 0.473, 20.886], [8.687, 5.644, 22.505], [7.034, 5.646, 18.862], [8.886, 8.779, 17.142], [5.89, 0.386, 18.119], [7.512, 8.644, 12.044], [4.108, 2.658, 12.6], [3.004, 2.473, 17.291], [2.75, 6.988, 12.68], [4.615, 7.36, 20.9], [1.55, 8.409, 9.746], [4.513, 5.669, 18.84], [9.307, 6.044, 14.595], [1.86, 3.491, 11.611], [7.314, 8.618, 18.439], [2.602, 6.198, 16.364], [0.11, 8.822, 14.602], [1.44, 3.045, 15.128], [7.469, 1.176, 16.22], [6.666, 6.758, 13.586], [1.904, 1.929, 18.794], [8.262, 3.649, 13.662], [10.075, 2.612, 15.476], [9.258, 5.703, 16.639], [7.135, 10.476, 14.041], [7.263, 2.594, 18.656], [10.331, 7.326, 17.194]]}, "structure_after_r2SCAN": {"cell_angstrom": [10.5, 10.5, 30.0], "elements": "Si Si O O Si O Si O O O O O Si O O O Si O O O O Si O O Si O O O O O Si O O O O O O Si O O Si O O O Si O O O O O O Si O Si O O O Si O Si Si O Si Si Si Si Si O Si O Si O O O O Hf O Hf O O Hf O O Hf Hf Hf O Hf Hf O Hf O O O O O O O O Hf Hf O O O Hf Hf O Hf O O O O O Hf O O Hf Hf O O O Hf O O O O O Hf O O O Hf Hf O O O O Hf Hf Hf O O O O Mg Ba O O Mg Mg O Ba O O O O Ba Mg Mg O Ba O Ba O Mg Ba O O", "tags": "111011001010100101001111001110011000111011100111001000000111101000000110222122221111121121111222212122212212221121122211112111211122212211212121111111111111111111111111", "positions_angstrom": [[10.837, 6.637, 13.144], [1.278, 4.977, 10.997], [9.498, 7.69, 10.15], [8.092, 8.083, 7.95], [0.236, 2.981, 9.231], [1.388, 9.905, 14.592], [3.524, 4.917, 7.975], [3.116, 3.634, 7.031], [2.752, 8.836, 11.663], [4.098, 6.416, 5.484], [4.29, 5.193, 12.037], [0.769, 2.7, 6.054], [2.408, 0.562, 14.286], [2.774, 8.664, 6.453], [2.64, 6.227, 7.616], [7.782, 1.447, 9.74], [5.498, 5.743, 6.116], [0.498, 4.523, 9.639], [1.29, 6.825, 5.528], [4.812, 10.078, 6.048], [3.819, 0.024, 13.532], [4.888, 5.004, 10.525], [0.195, 5.312, 12.182], [5.978, 4.251, 13.812], [6.309, 0.128, 6.242], [5.06, 5.32, 7.622], [10.373, 8.1, 12.442], [4.886, 10.138, 11.029], [3.675, 4.544, 9.531], [6.863, 2.955, 7.685], [2.055, 2.389, 7.01], [5.086, 1.732, 9.354], [4.81, 8.144, 13.011], [10.346, 6.828, 7.869], [1.585, 2.335, 8.569], [8.13, 5.674, 8.963], [2.864, 1.187, 10.642], [8.936, 1.118, 10.853], [6.267, 4.1, 10.375], [6.619, 6.899, 6.06], [2.74, 2.245, 11.897], [10.19, 2.104, 10.445], [2.108, 6.312, 10.766], [3.594, 10.123, 8.483], [2.75, 7.057, 6.222], [7.948, 5.783, 11.637], [5.709, 6.387, 10.164], [9.612, 10.109, 10.742], [6.418, 1.572, 5.482], [9.166, 7.465, 5.628], [1.843, 1.653, 13.113], [3.431, 10.082, 6.876], [10.021, 4.987, 6.117], [7.791, 7.989, 6.342], [2.642, 0.963, 6.512], [6.151, 4.342, 5.508], [6.517, 0.387, 7.827], [4.079, 9.412, 12.335], [2.75, 1.602, 15.484], [4.147, 0.526, 9.881], [4.5, 4.038, 13.312], [9.66, 3.036, 8.038], [7.166, 5.533, 10.307], [9.029, 7.041, 8.789], [10.364, 6.546, 6.258], [6.956, 3.012, 6.052], [6.589, 1.735, 8.712], [8.534, 3.008, 5.655], [9.867, 3.431, 6.463], [8.39, 1.422, 12.291], [9.162, 8.677, 11.459], [7.341, 9.453, 5.789], [6.479, 7.904, 24.049], [8.871, 9.653, 22.042], [3.671, 0.903, 23.996], [6.04, 4.497, 18.796], [6.15, 2.654, 22.238], [10.288, 0.9, 22.527], [6.478, 0.904, 24.049], [3.621, 9.655, 22.039], [0.751, 8.041, 18.631], [9.874, 9.88, 18.412], [1.656, 4.297, 16.611], [3.47, 2.599, 19.951], [0.894, 4.415, 18.569], [7.622, 9.653, 23.626], [4.611, 9.224, 18.298], [8.585, 2.682, 19.909], [5.037, 7.904, 22.522], [7.451, 7.897, 20.309], [3.421, 9.664, 19.89], [1.903, 9.731, 18.371], [2.292, 4.424, 20.021], [6.15, 6.153, 22.237], [3.621, 2.655, 22.04], [1.229, 0.9, 24.052], [3.621, 6.157, 22.04], [9.865, 5.825, 18.259], [8.919, 4.404, 24.001], [8.642, 6.101, 19.914], [2.374, 6.151, 23.627], [6.478, 4.405, 24.051], [0.899, 9.652, 22.239], [4.553, 3.122, 18.139], [7.624, 6.153, 23.627], [2.374, 2.651, 23.627], [1.885, 6.317, 18.359], [7.623, 2.652, 23.627], [1.229, 4.402, 24.055], [3.669, 4.403, 23.995], [4.698, 0.945, 20.261], [4.792, 4.38, 20.402], [8.87, 2.655, 22.043], [6.015, 7.83, 18.852], [8.447, 8.993, 15.033], [3.67, 7.904, 23.998], [10.286, 7.901, 22.527], [5.038, 4.404, 22.523], [1.84, 6.813, 13.664], [10.044, 4.35, 20.331], [8.252, 4.741, 15.872], [3.31, 6.224, 19.931], [0.898, 6.151, 22.24], [7.549, 0.921, 19.86], [2.243, 7.968, 20.154], [9.995, 7.862, 20.22], [0.898, 2.652, 22.242], [8.777, 2.957, 16.478], [7.459, 4.429, 20.294], [2.209, 0.872, 20.309], [1.23, 7.901, 24.052], [2.375, 9.65, 23.626], [10.286, 4.401, 22.528], [9.97, 2.606, 18.247], [8.92, 7.904, 24.002], [8.92, 0.902, 24.0], [3.294, 4.241, 14.361], [8.491, 9.683, 19.938], [5.038, 0.905, 22.524], [0.806, 0.895, 18.898], [6.149, 9.654, 22.236], [10.012, 0.983, 20.425], [8.87, 6.156, 22.042], [7.194, 6.172, 18.39], [8.836, 9.244, 16.866], [5.974, 0.888, 17.742], [7.746, 8.749, 12.092], [4.233, 2.66, 12.402], [3.091, 2.91, 16.861], [3.214, 6.984, 12.301], [4.755, 7.856, 20.444], [1.479, 8.577, 9.675], [4.663, 6.168, 18.355], [9.82, 6.502, 14.363], [1.985, 3.595, 11.457], [7.38, 9.176, 18.121], [2.929, 6.457, 16.002], [-0.109, 8.725, 14.754], [1.522, 3.242, 14.81], [7.629, 1.543, 15.819], [7.049, 6.911, 13.807], [2.02, 2.464, 18.423], [8.565, 3.78, 13.258], [10.179, 2.859, 15.083], [9.534, 6.154, 16.312], [6.915, 10.644, 13.83], [7.394, 3.09, 18.196], [10.513, 7.922, 16.671]]}, "run_times": ["melt and quench of 2 cells with the learned potential PET-MAD, 64 runs (168 atoms): 2,081 to 5,093 s each on 4 vCPUs (AMD EPYC, Intel Xeon).", "r²SCAN relaxation, 127 runs (168 atoms): 87 to 958 s each on 16 vCPUs (AMD EPYC, Intel Xeon).", "HSE06 single point, 4 runs (168 atoms): 447 to 773 s each on 16 vCPUs (AMD EPYC, Intel Xeon)."]}